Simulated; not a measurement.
{"step": "CCHCHCC* → CHCHC* + C2*", "face": "RuAl(100)", "about": "Part of a network of reactions for the thermal atomic layer deposition of RuAl on itself. The slab was cut from the crystal at rev-vdW-DF2's lattice (a = 2.993 Å), and is 8.8 Å thick, with its lowest 57% of atoms held and Al outermost. In rev-vdW-DF2 it had the lowest surface energy of 8 endings of 5 low-index faces that aren't polar, each in its smallest cell, at chemical potentials midway between those of the film's equilibria with its two neighbouring solids. In rev-vdW-DF2's tests of this slab with Cl, CO and an adatom, a finer k-mesh than the energies' moved an energy of adsorption by up to 0.02 eV (0.9%), a wider cell (where the site was the same) by 0.02 eV (0.9%), and more held layers by 0.02 eV (1.2%), where the percentages are of those energies' mean size.", "method": "Plane-wave PAW DFT in our DFT code. rev-vdW-DF2 made the structures and vibrations, from starts that learned potentials proposed, and r²SCAN+rVV10, optB88-vdW and RPBE are single points on those structures. optB88-vdW is close kin to rev-vdW-DF2, so their agreement shows little, and RPBE has no dispersion, so it binds large fragments too weakly. A star marks what is adsorbed. Each fragment is alone in its cell on a clean face, where a film that grows is crowded and rough. Energies are electronic, with no zero-point energy unless they say so. The slab is Al48Ru36, with its lowest 48 atoms held, in a cell of 1.07 nm² by 25 Å, with a dipole correction. Its k-mesh is 2×2 shifted for structures and 3×3 for energies, which are extrapolated from a Gaussian smearing of 0.2 eV. Each energy had a search for lower electronic states. rev-vdW-DF2's also tested for a magnet, and the other methods have spin only where it found one. Wavenumbers are with the slab held still, so by the reduced mass the stretch of a bond to one of its atoms is too low, by up to about half where that atom is much the lighter. Reactants and products are each at their lowest found, and apart, from runs that aren't among those timed here. Atoms count as bonded within 1.22 times the sum of their covalent radii plus 0.1 Å, and hollows of different stacking aren't told apart.", "search": "The learned potential PET-MAD began 18 scans and 40 guesses with the bonds half made, and refined the lowest, which it also tried at 24 other places. Another learned potential climbed from 32 copies of the lowest tops. DFT tried 1 of the lowest paths, and a lower one may exist. Moves between sites and conformers are taken to be faster than the step. One calculator jumped between all these structures, which is the likely cause of any warning on its trajectory's energy.", "known_errors": ["Against 15 barriers of small molecules on Ru, Rh, Ir and NiAl, derived from measurements (three are those of functionals that match molecular beams, one of them RPBE), the mean absolute error was 0.41 eV (46% of the mean size) in rev-vdW-DF2, 0.50 (55%) in r²SCAN+rVV10, 0.35 (39%) in optB88-vdW and 0.16 (18%) in RPBE. On average rev-vdW-DF2 put the 7 from the gas 0.56 eV (77%) too low, the 5 splittings on the surface 0.29 eV (31%) too low and the 3 recombinations 0.28 eV (22%) too high. In rev-vdW-DF2, 29 differences between them of over 0.2 eV (0.87 on average) were 58% off, and 86% had the right sign. So rev-vdW-DF2 missed our pass mark (0.2 eV and 25%, with differences under 50% off and 85% right in sign). RPBE met it. Trends between faces are barely tested. No measured case had a halogen, a precursor or a large ligand, or was on Mo or a silicide.", "A random 162 steps were searched again on PET-MAD alone, about three times as hard and from another seed. In rev-vdW-DF2 its top was over 0.1 eV lower (about 14% of a typical barrier) in 24, and that much higher in 11. Only 10 of the lower ones were converged saddles that lead to the products, and those were at most 0.5 eV lower.", "As a test of the program alone, VASP made r²SCAN+rVV10 single points on the same structures for 1099 steps of smaller fragments without spin. Its barriers differed from our DFT code's by a mean 0.004 eV (0.6% of their mean size), and by at most 0.03."], "outcome": "The top is a saddle that was converged on DFT's forces, with a negative curvature along its mode. DFT relaxations from its two sides gave the structures before and after it. Those could stop at 0.05 eV/Å, so either may be a shelf and no true minimum.", "top_above_the_reactants_eV": {"rev-vdW-DF2": 1.06, "r²SCAN+rVV10": 1.0, "optB88-vdW": 0.99, "RPBE": 1.04, "range": "0.07 eV, 7% of their mean size (0.07 eV without RPBE)"}, "reaction_energy_eV": {"rev-vdW-DF2": 0.59, "r²SCAN+rVV10": 0.52, "optB88-vdW": 0.49, "RPBE": 0.46, "range": "0.13 eV, 25% of their mean size (0.10 eV without RPBE)", "signs": "agree"}, "rates": {"about": "By transition-state theory, at kT/h over the highest in free energy of the top and the two sides, with no tunnelling, diffusion or count of equivalent paths. Where two fragments meet, a constant is per site, and is to be multiplied by both coverages. The adsorbate's atoms vibrate harmonically on a rigid slab, with imaginary modes and those under 50 cm⁻¹ raised to that, which understates the entropy of what is loosely bound.", "°C": [200, 300, 400], "forward": {"rev-vdW-DF2_zero_point_change_to_the_top_eV": -0.08, "rev-vdW-DF2_prefactor_over_the_top_at_300_°C_per_s": "2.2e+13", "log10_rate_constant_per_s": {"rev-vdW-DF2": [2.8, 4.7, 6.1], "r²SCAN+rVV10": [3.4, 5.2, 6.5], "optB88-vdW": [3.6, 5.4, 6.6], "RPBE": [3.0, 4.9, 6.2], "range": [0.8, 0.7, 0.5], "range_without_RPBE": [0.8, 0.7, 0.5]}}, "backward": {"rev-vdW-DF2_zero_point_change_to_the_top_eV": -0.01, "rev-vdW-DF2_prefactor_over_the_top_at_300_°C_per_s": "3.3e+12", "log10_rate_constant_per_s": {"rev-vdW-DF2": [7.7, 8.5, 9.1], "r²SCAN+rVV10": [7.5, 8.4, 9.0], "optB88-vdW": [7.3, 8.2, 8.9], "RPBE": [6.5, 7.6, 8.3], "range": [1.2, 0.9, 0.8], "range_without_RPBE": [0.4, 0.3, 0.2]}}}, "in_rev-vdW-DF2": {"apart": {"CCHCHCC*": "C to 2 Al and 1 Ru (×2); C to 2 Al; C to 1 Al", "CHCHC*": "C to 2 Al and 1 Ru; C to 2 Al", "C2*": "C to 2 Al (×2)"}, "along_the_path": {"before": {"eV_against_the_top_on_the_structures_mesh": -1.07, "parting_C2–C3_Å": 1.48, "bonded": "C to 2 Al and 1 Ru (×2); C to 2 Al; C to 1 Al"}, "top": {"eV_against_the_top_on_the_structures_mesh": 0.0, "parting_C2–C3_Å": 2.45, "bonded": "C to 2 Al and 1 Ru (×2); C to 1 Al; C to 3 Al and 1 Ru"}, "after": {"eV_against_the_top_on_the_structures_mesh": -0.19, "parting_C2–C3_Å": 3.37, "bonded": "C to 2 Al and 1 Ru (×2); C to 1 Al (×2); C to 3 Al and 1 Ru"}}, "at_the_top": {"bonds_to_the_slab_Å": {"C1–Al(s)": [1.98, 2.1], "C1–Ru(s)": [2.51], "C2–Al(s)": [1.98, 2.47], "C2–Ru(s)": [2.46], "C3–Al(s)": [1.97], "C7–Al(s)": [1.9, 2.12, 2.47], "C7–Ru(s)": [2.3]}, "own_bonds_Å": {"C1–C2": 1.31, "C3–H4": 1.1, "C3–C5": 1.38, "C5–H6": 1.1, "C5–C7": 1.43}, "bader_charge_e": -4.1, "bader_charges_e": {"C1": -1.08, "C2": -0.8, "C3": -0.66, "H4": 0.01, "C5": -0.06, "H6": 0.01, "C7": -1.51}, "work_function_eV": {"clean": 3.36, "with_it": 3.95}, "d_band_centre_of_the_bonded_atoms_when_clean_eV": -1.24, "largest_move_of_a_slab_atom_Å": 0.22, "wavenumbers_cm-1": "232i 161 235 271 294 300 343 396 415 484 489 690 723 900 1031 1165 1265 1358 1579 2949 3041", "structure_Å": "C1 0.00 0.00 1.19; C2 -1.29 0.20 1.21; C3 -1.62 2.48 2.06; H4 -1.02 2.54 2.98; C5 -3.00 2.43 2.14; H6 -3.52 2.50 3.11; C7 -3.79 2.19 0.98; Ru(s) -0.73 0.39 -1.18; Al(s) 1.44 0.81 0.11; Al(s) -0.28 -1.75 0.07; Al(s) -2.95 0.01 0.16; Al(s) -1.10 2.56 0.16; Ru(s) -3.22 2.06 -1.25; Al(s) -5.40 1.62 0.13; Al(s) -3.67 4.10 0.06"}}, "run_times": ["a search for a fragment's poses with the learned potential PET-MAD (91 atoms): 795 s on 16 vCPUs (AMD EPYC).", "a search for a step's saddles with the learned potential PET-MAD (91 atoms): 1,225 s on 16 vCPUs (AMD EPYC).", "rev-vdW-DF2 search for a saddle and its ends in our DFT code, with the learned potential PET-MAD choosing the steps (91 atoms): 365 s on 16 vCPUs (AMD EPYC).", "rev-vdW-DF2 relaxation of a slab in our DFT code (84 atoms): 28 s on 16 vCPUs (AMD EPYC).", "rev-vdW-DF2 single point on a slab in our DFT code, with a search for lower electronic states, 3 runs (84 to 91 atoms): 19 to 474 s each on 16 vCPUs (AMD EPYC).", "r²SCAN+rVV10 single point on a slab in our DFT code, with a search for lower electronic states, 2 runs (84 to 91 atoms): 89 to 182 s each on 16 vCPUs (AMD EPYC).", "optB88-vdW single point on a slab in our DFT code, with a search for lower electronic states, 2 runs (84 to 91 atoms): 42 to 52 s each on 16 vCPUs (AMD EPYC).", "RPBE single point on a slab in our DFT code, with a search for lower electronic states, 2 runs (84 to 91 atoms): 21 to 51 s each on 16 vCPUs (AMD EPYC).", "searches for saddles and their ends with a learned potential, and not DFT (91 atoms): 8 s on one shared H100.", "rev-vdW-DF2 force constants of an adsorbate by finite differences in our DFT code, 2 runs (91 atoms): 266 to 403 s each on 16 vCPUs (AMD EPYC)."]}